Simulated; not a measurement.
{"formula": "MgAuAs", "space_group": "F-43m", "property": "Mössbauer parameters", "of": {"nucleus": "197Au"}, "method": {"name": "r²SCAN", "program": "dft", "known_error": "In our tests on ten salts, and no alloy, its splittings missed the measured ones by 0.4 mm/s on average, and by as much where they were small."}, "notes": ["The parameters are for atoms at rest. They are calculated with harder PAW data than usual. Velocities are for the γ ray of 77.3 keV.", "The line was fitted to shifts from −1.47 to +2.45 mm/s, so one outside that range may be further off.", "The values leave out spin–orbit coupling."], "values": {"sites": {"Au": {"isomer_shift_mm_per_s": null, "quadrupole_splitting_mm_per_s": 0}}}, "structure": {"cell": {"a": 6.222}, "sites": [["Mg", "4a", 0, 0, 0], ["Au", "4c", 0.25, 0.25, 0.25], ["As", "4b", 0.5, 0.5, 0.5]], "relaxed_in": "r²SCAN", "starting_structure": "a calculated one, made by putting other elements into a structure from the Materials Project or the Crystallography Open Database and relaxing it with the learned potential PET-OMat"}, "ground_state": {"method": "r²SCAN", "program": "dft", "energy_above_hull_meV_per_atom": 43, "magnetic_order": "none"}, "notes_on_the_results": {"notes": ["At Au the isomer shift comes out as +3.17 mm/s.", "By Löwdin's projections, Au's d orbitals hold 9.72 electrons. These counts move charge from anions to cations, so they compare only between sites with like neighbours, and to about 0.03 electron.", "The isomer shift is against a source in Pt, from the density at the nucleus by a straight line that is fitted to the measured shifts of 12 sites. It misses those by nearly a fifth of their range, so the shift isn't given as a value."]}, "run_times": {"this_property": ["r²SCAN single point with electric field gradients, 2 runs (3 atoms, 800 eV cutoff): 19 s (19×19×19 k-mesh) and 41 s (26×26×26 k-mesh) on 4 vCPUs (AMD EPYC).", "r²SCAN single point (3 atoms, 15×15×15 k-mesh): 9 s on 4 vCPUs (AMD EPYC).", "Together these used 4.6 vCPU-minutes."]}}